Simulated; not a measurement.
{"formula": "PaPt5", "space_group": "F-43m", "property": "optical response and colour of a metal", "method": {"name": "r²SCAN", "program": "dft", "known_error": "In our tests on 21 metals, its reflectance near 633 nm missed the measured one by 4 percentage points in the median, but by 19 to 28 in copper, TiN and AuAl₂, and in an earlier test by 38 in VN."}, "notes": ["The spectrum is that of independent particles, without local fields or spin–orbit coupling. The free electrons' damping isn't calculated, but taken as 0.1 eV. The transitions between bands are smeared by 0.1 eV, and their lifetimes, which would smooth peaks and dips, are left out.", "A reflectance is a flat surface's at normal incidence, and the colour is that of its mirror reflection in daylight. They and ε are means over polarisations. The film is free-standing and has that mean ε, and the sunlight is AM1.5G. The sphere is far smaller than the wavelength, and a value for a range is a mean over photon energy.", "Correlation, which makes the electrons of a narrow f band heavier, is left out, so the real plasma energies are probably lower. r²SCAN misplaces the f levels of Pa, so the transitions from or to them are unreliable.", "The lowest plasmon is taken as the first energy at which ε₁ rises through zero with an ε₂ under 2, or under 5 if that zero is sharp.", "The remaining notes are on the crystal's structure and ground state.", "Few compounds of Pa have been made, so a missing competing phase is likelier than usual.", "DFT can miss strong correlation in the 5f bands of protactinium, so the real states at the Fermi level may be quite different."], "values": {"unscreened_plasma_energy_of_free_electrons_eV": 3.33, "lowest_plasmon_eV": null, "interband_onset_eV": null, "reflectance_percent": {"450 nm": 63, "550 nm": 62, "633 nm": 66, "650 nm": 66}, "permittivity_at_633_nm": {"ε1": -4.5, "ε2": 40}, "interband_ε2": {"0.5 eV": 54, "0.75 eV": 36, "1 eV": 53, "1.25 eV": 54, "1.5 eV": 47, "2 eV": 37, "3 eV": 18, "5 eV": 11}, "plasmonic_quality_−ε1/ε2_at_633_nm": 0.11, "colour_CIELAB": {"L*": 83, "a*": 2, "b*": 1, "C*": 2}, "sunlight_absorbed_by_an_opaque_piece_percent": 37, "daylight_through_a_10_nm_film_percent": 13, "absorption_of_a_small_sphere_in_water_um2_per_um3": {"400 to 700 nm": 10, "700 to 1350 nm": 2.7}, "mean_interband_ε2_from_800_to_2500_nm": 48}, "structure": {"cell": {"a": 7.469}, "sites": [["Pa", "4a", 0, 0, 0], ["Pt", "4c", 0.25, 0.25, 0.25], ["Pt", "16e", 0.6245, 0.6245, 0.6245]], "relaxed_in": "r²SCAN", "starting_structure": "a calculated one from the Materials Project"}, "ground_state": {"method": "r²SCAN", "program": "dft", "energy_above_hull_meV_per_atom": 0, "magnetic_order": "none"}, "notes_on_the_results": {"notes": ["The mean ε₁ first rises through zero at 0.34 eV, but with an ε₂ of 52 that is too damped to count as a plasmon. The mean ε has no plasmon up to 24 eV.", "Up to 8 eV, the mean ε₂ of the transitions between bands has local peaks of 53 at 0.5 eV, 61 at 1.1 eV and 11 at 4.9 eV. It is already over 1 at 0.3 eV, the lowest energy that is looked at, so no onset is given.", "Between 0.5 and 5 eV, a small sphere of it in water absorbs with its most prominent peak at 4.12 eV, where its cross-section for each volume is 51 μm² per μm³ and ε is −2.6 + 8.5i. The sphere's plasmon needs ε₁ near −3.5 and a small ε₂."]}, "run_times": {"this_property": ["r²SCAN single point with independent-particle optics (6 atoms, 8×8×8 k-mesh, 69 empty bands): 3.2 min on 4 vCPUs (AMD EPYC)."]}}